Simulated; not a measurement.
{"material": "amorphous Zr₀.₈Mg₀.₂O₁.₅₄N₀.₁₇ on GaN", "family": "amorphous insulators on GaN and silicon carbide", "design": {"channel": "GaN", "host": "Zr", "guest": "Mg", "share": 0.2, "nitrogen": 0.1}, "what": "one periodic stack of amorphous Zr₀.₈Mg₀.₂O₁.₅₄N₀.₁₇ and GaN(0001), with two interfaces", "formula": "Ga120Mg8Zr32H18N128O69", "method": "Quenched from the melt with the learned potential PET-MAD, and partly relaxed in r²SCAN with the channel's inner planes held. The barriers use this stack's line-up, HSE06 edges for the channel, and dielectric-dependent PBE0 edges for the vibrating glass. The channel is two mirrored halves, whose backs are capped with hydrogen and face each other across a gap.", "check_against_measurements": {"summary": "Barriers for holes were compared with 18 photoemission values from three groups, mostly of simple oxides on GaN. A change of insulator within one group's values was 0.63 eV off, against 1.03 eV for predicting no change, but among the metal oxides alone it was hardly better than predicting no change. Barriers for electrons failed the same check (1.6 eV off, no better than no change), and oxynitrides, the interface's own dipole and the other properties are unchecked.", "properties": {"barrier for holes": {"bar": "missed, with an error in a change of 0.63 eV, where 0.5 was allowed and predicting no change gives 1.03", "least_change_taken_as_resolved": "0.65 eV"}}, "failed": {"barrier for electrons": "an error in a change of 1.63 eV, against a bar of 0.50 and 1.60 for predicting no change"}}, "known_limit": "Against 12 measured cases on GaN and SiC, ten of this method's conduction edges were within about 0.8 eV, as often high as low. MgO's was about 3 eV too low, and that of an oxide of Al and Ti 1.5 eV too high. So a change in the barrier for electrons between insulators was no better than predicting none.", "caveats": ["By our own rule, a cell is partly crystallised if its cations' strongest Bragg peak is over half a perfect crystal's. Glassy ones have 0.15 to 0.4 of it, and some lie between.", "The hybrid's gaps of these glasses can miss those of real films by about 2 eV either way. Silica's is 9.9 eV against a measured 8.9 (Afanas'ev and Stesmans, 2000), and MgO's barriers on GaN are 2.3 eV for holes and 0.1 for electrons, against a measured 1.2 and 2.8 (Supardan and colleagues, 2019)."], "against_photoemission": "This very pair wasn't compared. In the check's ZrO₂ on GaN, the insulator's conduction edge over the channel's valence edge is 0.32 eV below one group's measured value, and the barrier for holes is 0.75 eV above one group's measured value. Nitrogen moves the valence edge, and this design may miss by another amount.", "quench_ps": 13.8, "partly_crystallised": false, "strongest_bragg_peak_of_the_cations": 0.446, "barriers_ev": {"electrons": 1.048, "holes": 0.816}, "r2scan_gap_at_one_k_point_ev": 2.292, "largest_force_left_ev_angstrom": 0.151, "structure_from_learned_potential": {"lattice_angstrom": [[9.567, 5.524, 0.0], [-9.567, 5.524, 0.0], [0.0, 0.0, 44.732]], "sites_fractional": [["Ga", 0.0013, 0.5011, 0.6268], ["Ga", 0.1718, 0.8388, 0.6268], ["Ga", 0.0048, 0.0054, 0.6278], ["Ga", 0.1703, 0.3382, 0.6281], ["Ga", 0.3375, 0.6672, 0.627], ["Ga", 0.3348, 0.1689, 0.6281], ["Ga", 0.5049, 0.5026, 0.6268], ["Ga", 0.6715, 0.8371, 0.6277], ["Ga", 0.5015, 0.0017, 0.6272], ["Ga", 0.6692, 0.3364, 0.6264], ["Ga", 0.8367, 0.6731, 0.6255], ["Ga", 0.8378, 0.1695, 0.6292], ["N", 0.1693, 0.6679, 0.6137], ["N", 0.3377, 0.0032, 0.6125], ["N", 0.1693, 0.1715, 0.613], ["N", 0.337, 0.5026, 0.6126], ["N", 0.5026, 0.8353, 0.6136], ["N", 0.5025, 0.3346, 0.613], ["N", 0.669, 0.6711, 0.6125], ["N", 0.8367, 0.0036, 0.6133], ["N", 0.6699, 0.1681, 0.6137], ["N", 0.8368, 0.5034, 0.6127], ["N", 0.0057, 0.8394, 0.6131], ["N", 0.0014, 0.3357, 0.6132], ["Ga", 0.167, 0.6666, 0.5694], ["Ga", 0.3342, 0.0009, 0.5692], ["Ga", 0.167, 0.1674, 0.5696], ["Ga", 0.3334, 0.4999, 0.5692], ["Ga", 0.5005, 0.8336, 0.5694], ["Ga", 0.4999, 0.3331, 0.5693], ["Ga", 0.6665, 0.6673, 0.569], ["Ga", 0.834, 0.0008, 0.5696], ["Ga", 0.6675, 0.1666, 0.5696], ["Ga", 0.8339, 0.5001, 0.569], ["Ga", 0.0012, 0.8349, 0.5692], ["Ga", 0.0001, 0.3331, 0.5695], ["N", 0.0, 0.5, 0.5549], ["N", 0.1667, 0.8333, 0.5549], ["N", 0.0, 0.0, 0.5549], ["N", 0.1667, 0.3333, 0.5549], ["N", 0.3333, 0.6667, 0.5549], ["N", 0.3333, 0.1667, 0.5549], ["N", 0.5, 0.5, 0.5549], ["N", 0.6667, 0.8333, 0.5549], ["N", 0.5, 0.0, 0.5549], ["N", 0.6667, 0.3333, 0.5549], ["N", 0.8333, 0.6667, 0.5549], ["N", 0.8333, 0.1667, 0.5549], ["Ga", 0.0, 0.5, 0.5111], ["Ga", 0.1667, 0.8333, 0.5111], ["Ga", 0.0, 0.0, 0.5111], ["Ga", 0.1667, 0.3333, 0.5111], ["Ga", 0.3333, 0.6667, 0.5111], ["Ga", 0.3333, 0.1667, 0.5111], ["Ga", 0.5, 0.5, 0.5111], ["Ga", 0.6667, 0.8333, 0.5111], ["Ga", 0.5, 0.0, 0.5111], ["Ga", 0.6667, 0.3333, 0.5111], ["Ga", 0.8333, 0.6667, 0.5111], ["Ga", 0.8333, 0.1667, 0.5111], ["N", 0.1667, 0.6667, 0.4968], ["N", 0.3333, 1.0, 0.4968], ["N", 0.1667, 0.1667, 0.4968], ["N", 0.3333, 0.5, 0.4968], ["N", 0.5, 0.8333, 0.4968], ["N", 0.5, 0.3333, 0.4968], ["N", 0.6667, 0.6667, 0.4968], ["N", 0.8333, 1.0, 0.4968], ["N", 0.6667, 0.1667, 0.4968], ["N", 0.8333, 0.5, 0.4968], ["N", 0.0, 0.8333, 0.4968], ["N", 1.0, 0.3333, 0.4968], ["Ga", 0.1667, 0.6667, 0.4531], ["Ga", 0.3333, 1.0, 0.4531], ["Ga", 0.1667, 0.1667, 0.4531], ["Ga", 0.3333, 0.5, 0.4531], ["Ga", 0.5, 0.8333, 0.4531], ["Ga", 0.5, 0.3333, 0.4531], ["Ga", 0.6667, 0.6667, 0.4531], ["Ga", 0.8333, 1.0, 0.4531], ["Ga", 0.6667, 0.1667, 0.4531], ["Ga", 0.8333, 0.5, 0.4531], ["Ga", 0.0, 0.8333, 0.4531], ["Ga", 1.0, 0.3333, 0.4531], ["N", 0.0, 0.5, 0.4387], ["N", 0.1667, 0.8333, 0.4387], ["N", 0.0, 0.0, 0.4387], ["N", 0.1667, 0.3333, 0.4387], ["N", 0.3333, 0.6667, 0.4387], ["N", 0.3333, 0.1667, 0.4387], ["N", 0.5, 0.5, 0.4387], ["N", 0.6667, 0.8333, 0.4387], ["N", 0.5, 0.0, 0.4387], ["N", 0.6667, 0.3333, 0.4387], ["N", 0.8333, 0.6667, 0.4387], ["N", 0.8333, 0.1667, 0.4387], ["Ga", 0.0, 0.5, 0.395], ["Ga", 0.1667, 0.8333, 0.395], ["Ga", 0.0, 0.0, 0.395], ["Ga", 0.1667, 0.3333, 0.395], ["Ga", 0.3333, 0.6667, 0.395], ["Ga", 0.3333, 0.1667, 0.395], ["Ga", 0.5, 0.5, 0.395], ["Ga", 0.6667, 0.8333, 0.395], ["Ga", 0.5, 0.0, 0.395], ["Ga", 0.6667, 0.3333, 0.395], ["Ga", 0.8333, 0.6667, 0.395], ["Ga", 0.8333, 0.1667, 0.395], ["N", 0.1667, 0.6667, 0.3807], ["N", 0.3333, 1.0, 0.3807], ["N", 0.1667, 0.1667, 0.3807], ["N", 0.3333, 0.5, 0.3807], ["N", 0.5, 0.8333, 0.3807], ["N", 0.5, 0.3333, 0.3807], ["N", 0.6667, 0.6667, 0.3807], ["N", 0.8333, 1.0, 0.3807], ["N", 0.6667, 0.1667, 0.3807], ["N", 0.8333, 0.5, 0.3807], ["N", 0.0, 0.8333, 0.3807], ["N", 1.0, 0.3333, 0.3807], ["H", 0.3333, 1.0, 0.3579], ["H", 0.1667, 0.1667, 0.3579], ["H", 0.3333, 0.5, 0.3579], ["H", 0.5, 0.8333, 0.3579], ["H", 0.6667, 0.6667, 0.3579], ["H", 0.6667, 0.1667, 0.3579], ["H", 0.8333, 0.5, 0.3579], ["H", 0.0, 0.8333, 0.3579], ["H", 1.0, 0.3333, 0.3579], ["Ga", 0.9987, 0.4945, 0.0012], ["Ga", 0.1654, 0.8292, 0.9999], ["Ga", 0.9952, 0.994, 0.9989], ["Ga", 0.1617, 0.3266, 0.9993], ["Ga", 0.3311, 0.6623, 0.0005], ["Ga", 0.3324, 0.1626, 0.9998], ["Ga", 0.4988, 0.4929, 0.9991], ["Ga", 0.665, 0.829, 0.001], ["Ga", 0.5005, 0.9965, 0.9997], ["Ga", 0.6685, 0.3295, 0.0036], ["Ga", 0.8313, 0.6618, 0.9997], ["Ga", 0.8313, 0.1604, 0.0013], ["N", 0.1664, 0.6648, 0.0148], ["N", 0.3329, 0.9955, 0.0135], ["N", 0.1634, 0.1601, 0.0138], ["N", 0.3318, 0.4946, 0.0129], ["N", 0.4982, 0.8292, 0.0143], ["N", 0.4985, 0.3281, 0.0148], ["N", 0.6632, 0.6605, 0.0141], ["N", 0.8311, 0.9938, 0.015], ["N", 0.6647, 0.1604, 0.0154], ["N", 0.8347, 0.4993, 0.0153], ["N", 0.9987, 0.8291, 0.0134], ["N", 0.9981, 0.328, 0.0149], ["Ga", 0.1669, 0.6669, 0.0582], ["Ga", 0.3335, 0.9995, 0.0577], ["Ga", 0.166, 0.1656, 0.0575], ["Ga", 0.3332, 0.4991, 0.0574], ["Ga", 0.4999, 0.8331, 0.058], ["Ga", 0.4993, 0.3327, 0.0583], ["Ga", 0.6661, 0.6656, 0.0579], ["Ga", 0.8335, 0.9992, 0.0583], ["Ga", 0.6664, 0.1653, 0.0586], ["Ga", 0.8342, 0.5008, 0.0586], ["Ga", 1.0, 0.8331, 0.0576], ["Ga", 0.0002, 0.3327, 0.0582], ["N", 0.0, 0.5, 0.0724], ["N", 0.1667, 0.8333, 0.0724], ["N", 0.0, 0.0, 0.0724], ["N", 0.1667, 0.3333, 0.0724], ["N", 0.3333, 0.6667, 0.0724], ["N", 0.3333, 0.1667, 0.0724], ["N", 0.5, 0.5, 0.0724], ["N", 0.6667, 0.8333, 0.0724], ["N", 0.5, 0.0, 0.0724], ["N", 0.6667, 0.3333, 0.0724], ["N", 0.8333, 0.6667, 0.0724], ["N", 0.8333, 0.1667, 0.0724], ["Ga", 0.0, 0.5, 0.1161], ["Ga", 0.1667, 0.8333, 0.1161], ["Ga", 0.0, 0.0, 0.1161], ["Ga", 0.1667, 0.3333, 0.1161], ["Ga", 0.3333, 0.6667, 0.1161], ["Ga", 0.3333, 0.1667, 0.1161], ["Ga", 0.5, 0.5, 0.1161], ["Ga", 0.6667, 0.8333, 0.1161], ["Ga", 0.5, 0.0, 0.1161], ["Ga", 0.6667, 0.3333, 0.1161], ["Ga", 0.8333, 0.6667, 0.1161], ["Ga", 0.8333, 0.1667, 0.1161], ["N", 0.1667, 0.6667, 0.1304], ["N", 0.3333, 1.0, 0.1304], ["N", 0.1667, 0.1667, 0.1304], ["N", 0.3333, 0.5, 0.1304], ["N", 0.5, 0.8333, 0.1304], ["N", 0.5, 0.3333, 0.1304], ["N", 0.6667, 0.6667, 0.1304], ["N", 0.8333, 1.0, 0.1304], ["N", 0.6667, 0.1667, 0.1304], ["N", 0.8333, 0.5, 0.1304], ["N", 0.0, 0.8333, 0.1304], ["N", 1.0, 0.3333, 0.1304], ["Ga", 0.1667, 0.6667, 0.1742], ["Ga", 0.3333, 1.0, 0.1742], ["Ga", 0.1667, 0.1667, 0.1742], ["Ga", 0.3333, 0.5, 0.1742], ["Ga", 0.5, 0.8333, 0.1742], ["Ga", 0.5, 0.3333, 0.1742], ["Ga", 0.6667, 0.6667, 0.1742], ["Ga", 0.8333, 1.0, 0.1742], ["Ga", 0.6667, 0.1667, 0.1742], ["Ga", 0.8333, 0.5, 0.1742], ["Ga", 0.0, 0.8333, 0.1742], ["Ga", 1.0, 0.3333, 0.1742], ["N", 0.0, 0.5, 0.1885], ["N", 0.1667, 0.8333, 0.1885], ["N", 0.0, 0.0, 0.1885], ["N", 0.1667, 0.3333, 0.1885], ["N", 0.3333, 0.6667, 0.1885], ["N", 0.3333, 0.1667, 0.1885], ["N", 0.5, 0.5, 0.1885], ["N", 0.6667, 0.8333, 0.1885], ["N", 0.5, 0.0, 0.1885], ["N", 0.6667, 0.3333, 0.1885], ["N", 0.8333, 0.6667, 0.1885], ["N", 0.8333, 0.1667, 0.1885], ["Ga", 0.0, 0.5, 0.2322], ["Ga", 0.1667, 0.8333, 0.2322], ["Ga", 0.0, 0.0, 0.2322], ["Ga", 0.1667, 0.3333, 0.2322], ["Ga", 0.3333, 0.6667, 0.2322], ["Ga", 0.3333, 0.1667, 0.2322], ["Ga", 0.5, 0.5, 0.2322], ["Ga", 0.6667, 0.8333, 0.2322], ["Ga", 0.5, 0.0, 0.2322], ["Ga", 0.6667, 0.3333, 0.2322], ["Ga", 0.8333, 0.6667, 0.2322], ["Ga", 0.8333, 0.1667, 0.2322], ["N", 0.1667, 0.6667, 0.2466], ["N", 0.3333, 1.0, 0.2466], ["N", 0.1667, 0.1667, 0.2466], ["N", 0.3333, 0.5, 0.2466], ["N", 0.5, 0.8333, 0.2466], ["N", 0.5, 0.3333, 0.2466], ["N", 0.6667, 0.6667, 0.2466], ["N", 0.8333, 1.0, 0.2466], ["N", 0.6667, 0.1667, 0.2466], ["N", 0.8333, 0.5, 0.2466], ["N", 0.0, 0.8333, 0.2466], ["N", 1.0, 0.3333, 0.2466], ["H", 0.3333, 1.0, 0.2694], ["H", 0.1667, 0.1667, 0.2694], ["H", 0.3333, 0.5, 0.2694], ["H", 0.5, 0.8333, 0.2694], ["H", 0.6667, 0.6667, 0.2694], ["H", 0.6667, 0.1667, 0.2694], ["H", 0.8333, 0.5, 0.2694], ["H", 0.0, 0.8333, 0.2694], ["H", 1.0, 0.3333, 0.2694], ["O", 0.3453, 0.6692, 0.6702], ["O", 0.3151, 0.1482, 0.668], ["O", 0.6562, 0.2443, 0.8409], ["Zr", 0.6761, 0.6811, 0.7484], ["O", 0.8586, 0.249, 0.911], ["Zr", 0.0031, 0.6922, 0.8677], ["O", 0.0883, 0.3828, 0.8392], ["O", 0.16, 0.1386, 0.9148], ["Mg", 0.3167, 0.3206, 0.9361], ["O", 0.4179, 0.5471, 0.842], ["O", 0.3291, 0.1556, 0.9585], ["O", 0.6934, 0.3341, 0.9626], ["Zr", 0.8, 0.8135, 0.9311], ["O", 0.828, 0.1498, 0.9604], ["Mg", 0.3334, 0.0131, 0.6913], ["O", 0.8853, 0.761, 0.7754], ["Mg", 0.7482, 0.4524, 0.8246], ["O", 0.5215, 0.9067, 0.8436], ["Zr", 0.1851, 0.2731, 0.7577], ["O", 0.1946, 0.935, 0.7879], ["Zr", 0.8477, 0.9961, 0.6968], ["N", 0.3526, 0.2246, 0.78], ["O", 0.9391, 0.497, 0.8429], ["O", 0.5021, 0.5036, 0.6676], ["O", 0.8354, 0.669, 0.6661], ["O", 0.3308, 0.6787, 0.9586], ["O", 0.1218, 0.6757, 0.7742], ["Zr", 0.3618, 0.4864, 0.6949], ["O", 0.7081, 0.5264, 0.7282], ["O", 0.6545, 0.8168, 0.9591], ["O", 0.0575, 0.8549, 0.8974], ["O", 0.2737, 0.1863, 0.8615], ["O", 0.6385, 0.478, 0.7849], ["Zr", 0.9536, 0.3605, 0.8741], ["Zr", 0.5948, 0.0745, 0.8129], ["Zr", 0.4908, 0.224, 0.8672], ["O", 0.1795, 0.7738, 0.8464], ["O", 0.8174, 0.3452, 0.7205], ["O", 0.3688, 0.0463, 0.897], ["Mg", 0.492, 0.7333, 0.8212], ["O", 0.0605, 0.0997, 0.7815], ["Zr", 0.0119, 0.335, 0.6956], ["O", 0.8662, 0.4445, 0.7882], ["O", 0.6781, 0.7853, 0.8478], ["O", 0.6901, 0.3445, 0.6683], ["Zr", 0.0639, 0.8064, 0.7532], ["Zr", 0.3888, 0.0727, 0.759], ["O", 0.3238, 0.7693, 0.9055], ["Zr", 0.8287, 0.8129, 0.8149], ["Zr", 0.9858, 0.1701, 0.9311], ["Zr", 0.8246, 0.5288, 0.6917], ["O", 0.8096, 0.653, 0.9583], ["N", 0.9917, 0.9953, 0.8342], ["Zr", 0.4465, 0.4243, 0.8007], ["Mg", 0.2692, 0.8231, 0.8063], ["O", 0.6767, 0.8566, 0.6694], ["N", 0.1729, 0.3536, 0.6702], ["Zr", 0.6731, 0.1797, 0.9319], ["Zr", 0.1518, 0.6553, 0.9351], ["O", 0.5989, 0.2017, 0.7775], ["Zr", 0.6648, 0.173, 0.6941], ["Zr", 0.9656, 0.1664, 0.8134], ["O", 0.9636, 0.9757, 0.9576], ["Zr", 0.5881, 0.5944, 0.8726], ["Zr", 0.3239, 0.6545, 0.7538], ["Zr", 0.1774, 0.686, 0.6938], ["N", 0.6198, 0.3039, 0.9056], ["O", 0.0521, 0.3401, 0.7815], ["O", 0.604, 0.0027, 0.9032], ["O", 0.6001, 0.7585, 0.9031], ["O", 0.5612, 0.4219, 0.8452], ["O", 0.8133, 0.845, 0.7266], ["O", 0.5029, 0.0032, 0.67], ["O", 0.1107, 0.3373, 0.8945], ["O", 0.2352, 0.2949, 0.8185], ["Mg", 0.3623, 0.8967, 0.8696], ["O", 0.5207, 0.9987, 0.9578], ["O", 0.018, 0.18, 0.7208], ["O", 0.0063, 0.6666, 0.718], ["O", 0.0248, 0.5088, 0.9611], ["O", 0.1836, 0.5108, 0.7229], ["O", 0.0207, 0.5626, 0.8981], ["O", 0.2983, 0.6539, 0.8017], ["O", 0.6258, 0.7223, 0.7906], ["O", 0.3886, 0.0587, 0.8342], ["O", 0.7663, 0.0544, 0.8019], ["O", 0.8376, 0.6666, 0.84], ["Zr", 0.5127, 0.8325, 0.6982], ["O", 0.7431, 0.6261, 0.9028], ["Zr", 0.6592, 0.4636, 0.9351], ["Zr", 0.2595, 0.3668, 0.8625], ["N", 0.844, 0.1781, 0.6724], ["O", 0.2999, 0.312, 0.7198], ["O", 0.2106, 0.9797, 0.73], ["O", 0.1522, 0.3046, 0.9583], ["N", 0.4957, 0.6701, 0.7267], ["Zr", 0.0654, 0.5055, 0.8039], ["Mg", 0.0514, 0.0221, 0.8788], ["Mg", 0.175, 0.172, 0.6882], ["O", 0.1674, 0.828, 0.9566], ["O", 0.4404, 0.94, 0.7833], ["O", 0.6721, 0.0082, 0.7165], ["O", 0.0006, 0.0153, 0.6694], ["N", 0.3358, 0.805, 0.7232], ["N", 0.8735, 0.9855, 0.9025], ["Zr", 0.7213, 0.3806, 0.7577], ["O", 0.1972, 0.8382, 0.6679], ["O", 0.4207, 0.4388, 0.8961], ["Zr", 0.2255, 0.0056, 0.9276], ["O", 0.0013, 0.5071, 0.671], ["Zr", 0.7199, 0.9625, 0.8736], ["Zr", 0.2151, 0.0943, 0.816], ["Zr", 0.4948, 0.8259, 0.9316], ["O", 0.4981, 0.4584, 0.9575], ["O", 0.347, 0.4756, 0.7705], ["O", 0.5024, 0.1514, 0.7209], ["O", 0.8545, 0.1576, 0.8552]]}, "structure_after_r2scan": {"lattice_angstrom": [[9.567, 5.524, 0.0], [-9.567, 5.524, 0.0], [0.0, 0.0, 44.732]], "sites_fractional": [["Ga", 0.9987, 0.5016, 0.6269], ["Ga", 0.1697, 0.839, 0.6265], ["Ga", 0.0017, 0.0054, 0.6281], ["Ga", 0.168, 0.3384, 0.6281], ["Ga", 0.3352, 0.6675, 0.6272], ["Ga", 0.3318, 0.1687, 0.6283], ["Ga", 0.5022, 0.5027, 0.6269], ["Ga", 0.669, 0.8374, 0.628], ["Ga", 0.4995, 0.0026, 0.6274], ["Ga", 0.667, 0.3364, 0.6266], ["Ga", 0.8345, 0.6728, 0.6252], ["Ga", 0.8345, 0.1699, 0.6298], ["N", 0.1673, 0.668, 0.6136], ["N", 0.3358, 0.0038, 0.6125], ["N", 0.1666, 0.1713, 0.613], ["N", 0.3351, 0.5032, 0.6126], ["N", 0.5005, 0.8358, 0.6137], ["N", 0.5003, 0.3349, 0.6132], ["N", 0.6666, 0.6713, 0.6126], ["N", 0.8342, 0.0039, 0.6135], ["N", 0.6676, 0.1686, 0.6136], ["N", 0.8344, 0.5032, 0.6125], ["N", 0.0036, 0.8399, 0.613], ["N", 0.9992, 0.336, 0.6133], ["Ga", 0.1668, 0.6666, 0.5695], ["Ga", 0.3342, 0.0011, 0.5693], ["Ga", 0.1666, 0.1674, 0.5697], ["Ga", 0.3331, 0.5, 0.5693], ["Ga", 0.5002, 0.8338, 0.5697], ["Ga", 0.4996, 0.3331, 0.5695], ["Ga", 0.6661, 0.6674, 0.5691], ["Ga", 0.8337, 0.0009, 0.5699], ["Ga", 0.6673, 0.1667, 0.5698], ["Ga", 0.8335, 0.5, 0.569], ["Ga", 0.0009, 0.8351, 0.5693], ["Ga", 0.9997, 0.3331, 0.5697], ["N", 0.0, 0.5, 0.5549], ["N", 0.1667, 0.8333, 0.5549], ["N", 0.0, 0.0, 0.5549], ["N", 0.1667, 0.3333, 0.5549], ["N", 0.3333, 0.6667, 0.5549], ["N", 0.3333, 0.1667, 0.5549], ["N", 0.5, 0.5, 0.5549], ["N", 0.6667, 0.8333, 0.5549], ["N", 0.5, 0.0, 0.5549], ["N", 0.6667, 0.3333, 0.5549], ["N", 0.8333, 0.6667, 0.5549], ["N", 0.8333, 0.1667, 0.5549], ["Ga", 0.0, 0.5, 0.5111], ["Ga", 0.1667, 0.8333, 0.5111], ["Ga", 0.0, 0.0, 0.5111], ["Ga", 0.1667, 0.3333, 0.5111], ["Ga", 0.3333, 0.6667, 0.5111], ["Ga", 0.3333, 0.1667, 0.5111], ["Ga", 0.5, 0.5, 0.5111], ["Ga", 0.6667, 0.8333, 0.5111], ["Ga", 0.5, 0.0, 0.5111], ["Ga", 0.6667, 0.3333, 0.5111], ["Ga", 0.8333, 0.6667, 0.5111], ["Ga", 0.8333, 0.1667, 0.5111], ["N", 0.1667, 0.6667, 0.4968], ["N", 0.3333, 1.0, 0.4968], ["N", 0.1667, 0.1667, 0.4968], ["N", 0.3333, 0.5, 0.4968], ["N", 0.5, 0.8333, 0.4968], ["N", 0.5, 0.3333, 0.4968], ["N", 0.6667, 0.6667, 0.4968], ["N", 0.8333, 1.0, 0.4968], ["N", 0.6667, 0.1667, 0.4968], ["N", 0.8333, 0.5, 0.4968], ["N", 0.0, 0.8333, 0.4968], ["N", 1.0, 0.3333, 0.4968], ["Ga", 0.1667, 0.6667, 0.4531], ["Ga", 0.3333, 1.0, 0.4531], ["Ga", 0.1667, 0.1667, 0.4531], ["Ga", 0.3333, 0.5, 0.4531], ["Ga", 0.5, 0.8333, 0.4531], ["Ga", 0.5, 0.3333, 0.4531], ["Ga", 0.6667, 0.6667, 0.4531], ["Ga", 0.8333, 1.0, 0.4531], ["Ga", 0.6667, 0.1667, 0.4531], ["Ga", 0.8333, 0.5, 0.4531], ["Ga", 0.0, 0.8333, 0.4531], ["Ga", 1.0, 0.3333, 0.4531], ["N", 0.0, 0.5, 0.4387], ["N", 0.1667, 0.8333, 0.4387], ["N", 0.0, 0.0, 0.4387], ["N", 0.1667, 0.3333, 0.4387], ["N", 0.3333, 0.6667, 0.4387], ["N", 0.3333, 0.1667, 0.4387], ["N", 0.5, 0.5, 0.4387], ["N", 0.6667, 0.8333, 0.4387], ["N", 0.5, 0.0, 0.4387], ["N", 0.6667, 0.3333, 0.4387], ["N", 0.8333, 0.6667, 0.4387], ["N", 0.8333, 0.1667, 0.4387], ["Ga", 0.0, 0.5, 0.395], ["Ga", 0.1667, 0.8333, 0.395], ["Ga", 0.0, 0.0, 0.395], ["Ga", 0.1667, 0.3333, 0.395], ["Ga", 0.3333, 0.6667, 0.395], ["Ga", 0.3333, 0.1667, 0.395], ["Ga", 0.5, 0.5, 0.395], ["Ga", 0.6667, 0.8333, 0.395], ["Ga", 0.5, 0.0, 0.395], ["Ga", 0.6667, 0.3333, 0.395], ["Ga", 0.8333, 0.6667, 0.395], ["Ga", 0.8333, 0.1667, 0.395], ["N", 0.1667, 0.6667, 0.3807], ["N", 0.3333, 1.0, 0.3807], ["N", 0.1667, 0.1667, 0.3807], ["N", 0.3333, 0.5, 0.3807], ["N", 0.5, 0.8333, 0.3807], ["N", 0.5, 0.3333, 0.3807], ["N", 0.6667, 0.6667, 0.3807], ["N", 0.8333, 1.0, 0.3807], ["N", 0.6667, 0.1667, 0.3807], ["N", 0.8333, 0.5, 0.3807], ["N", 0.0, 0.8333, 0.3807], ["N", 1.0, 0.3333, 0.3807], ["H", 0.3333, 1.0, 0.3579], ["H", 0.1667, 0.1667, 0.3579], ["H", 0.3333, 0.5, 0.3579], ["H", 0.5, 0.8333, 0.3579], ["H", 0.6667, 0.6667, 0.3579], ["H", 0.6667, 0.1667, 0.3579], ["H", 0.8333, 0.5, 0.3579], ["H", 0.0, 0.8333, 0.3579], ["H", 1.0, 0.3333, 0.3579], ["Ga", 0.0008, 0.4957, 0.0008], ["Ga", 0.1663, 0.8303, 0.9999], ["Ga", 0.9975, 0.9951, 0.9984], ["Ga", 0.1629, 0.3284, 0.9997], ["Ga", 0.334, 0.6647, 0.0004], ["Ga", 0.3332, 0.1642, 0.9997], ["Ga", 0.4992, 0.4946, 0.999], ["Ga", 0.6677, 0.8307, 0.9999], ["Ga", 0.5021, 0.9976, 0.9993], ["Ga", 0.6701, 0.332, 0.0029], ["Ga", 0.832, 0.6633, 0.9989], ["Ga", 0.8327, 0.1623, 0.0009], ["N", 0.1684, 0.6662, 0.0146], ["N", 0.3343, 0.9969, 0.0133], ["N", 0.1645, 0.1613, 0.0139], ["N", 0.333, 0.4964, 0.0132], ["N", 0.5014, 0.8315, 0.0141], ["N", 0.4999, 0.3298, 0.0145], ["N", 0.6644, 0.6621, 0.0138], ["N", 0.8336, 0.9955, 0.0145], ["N", 0.6661, 0.1627, 0.0149], ["N", 0.8366, 0.5011, 0.0148], ["N", 0.9994, 0.8298, 0.0133], ["N", 0.9989, 0.3294, 0.015], ["Ga", 0.167, 0.667, 0.058], ["Ga", 0.3337, 0.9997, 0.0575], ["Ga", 0.1659, 0.1656, 0.0575], ["Ga", 0.3333, 0.4994, 0.0575], ["Ga", 0.5005, 0.8334, 0.0578], ["Ga", 0.4994, 0.3329, 0.0581], ["Ga", 0.6663, 0.6659, 0.0576], ["Ga", 0.8337, 0.9993, 0.0579], ["Ga", 0.6665, 0.1656, 0.0583], ["Ga", 0.8345, 0.5012, 0.0582], ["Ga", 0.9997, 0.833, 0.0574], ["Ga", 0.0, 0.3329, 0.0582], ["N", 0.0, 0.5, 0.0724], ["N", 0.1667, 0.8333, 0.0724], ["N", 0.0, 0.0, 0.0724], ["N", 0.1667, 0.3333, 0.0724], ["N", 0.3333, 0.6667, 0.0724], ["N", 0.3333, 0.1667, 0.0724], ["N", 0.5, 0.5, 0.0724], ["N", 0.6667, 0.8333, 0.0724], ["N", 0.5, 0.0, 0.0724], ["N", 0.6667, 0.3333, 0.0724], ["N", 0.8333, 0.6667, 0.0724], ["N", 0.8333, 0.1667, 0.0724], ["Ga", 0.0, 0.5, 0.1161], ["Ga", 0.1667, 0.8333, 0.1161], ["Ga", 0.0, 0.0, 0.1161], ["Ga", 0.1667, 0.3333, 0.1161], ["Ga", 0.3333, 0.6667, 0.1161], ["Ga", 0.3333, 0.1667, 0.1161], ["Ga", 0.5, 0.5, 0.1161], ["Ga", 0.6667, 0.8333, 0.1161], ["Ga", 0.5, 0.0, 0.1161], ["Ga", 0.6667, 0.3333, 0.1161], ["Ga", 0.8333, 0.6667, 0.1161], ["Ga", 0.8333, 0.1667, 0.1161], ["N", 0.1667, 0.6667, 0.1304], ["N", 0.3333, 1.0, 0.1304], ["N", 0.1667, 0.1667, 0.1304], ["N", 0.3333, 0.5, 0.1304], ["N", 0.5, 0.8333, 0.1304], ["N", 0.5, 0.3333, 0.1304], ["N", 0.6667, 0.6667, 0.1304], ["N", 0.8333, 1.0, 0.1304], ["N", 0.6667, 0.1667, 0.1304], ["N", 0.8333, 0.5, 0.1304], ["N", 0.0, 0.8333, 0.1304], ["N", 1.0, 0.3333, 0.1304], ["Ga", 0.1667, 0.6667, 0.1742], ["Ga", 0.3333, 1.0, 0.1742], ["Ga", 0.1667, 0.1667, 0.1742], ["Ga", 0.3333, 0.5, 0.1742], ["Ga", 0.5, 0.8333, 0.1742], ["Ga", 0.5, 0.3333, 0.1742], ["Ga", 0.6667, 0.6667, 0.1742], ["Ga", 0.8333, 1.0, 0.1742], ["Ga", 0.6667, 0.1667, 0.1742], ["Ga", 0.8333, 0.5, 0.1742], ["Ga", 0.0, 0.8333, 0.1742], ["Ga", 1.0, 0.3333, 0.1742], ["N", 0.0, 0.5, 0.1885], ["N", 0.1667, 0.8333, 0.1885], ["N", 0.0, 0.0, 0.1885], ["N", 0.1667, 0.3333, 0.1885], ["N", 0.3333, 0.6667, 0.1885], ["N", 0.3333, 0.1667, 0.1885], ["N", 0.5, 0.5, 0.1885], ["N", 0.6667, 0.8333, 0.1885], ["N", 0.5, 0.0, 0.1885], ["N", 0.6667, 0.3333, 0.1885], ["N", 0.8333, 0.6667, 0.1885], ["N", 0.8333, 0.1667, 0.1885], ["Ga", 0.0, 0.5, 0.2322], ["Ga", 0.1667, 0.8333, 0.2322], ["Ga", 0.0, 0.0, 0.2322], ["Ga", 0.1667, 0.3333, 0.2322], ["Ga", 0.3333, 0.6667, 0.2322], ["Ga", 0.3333, 0.1667, 0.2322], ["Ga", 0.5, 0.5, 0.2322], ["Ga", 0.6667, 0.8333, 0.2322], ["Ga", 0.5, 0.0, 0.2322], ["Ga", 0.6667, 0.3333, 0.2322], ["Ga", 0.8333, 0.6667, 0.2322], ["Ga", 0.8333, 0.1667, 0.2322], ["N", 0.1667, 0.6667, 0.2466], ["N", 0.3333, 1.0, 0.2466], ["N", 0.1667, 0.1667, 0.2466], ["N", 0.3333, 0.5, 0.2466], ["N", 0.5, 0.8333, 0.2466], ["N", 0.5, 0.3333, 0.2466], ["N", 0.6667, 0.6667, 0.2466], ["N", 0.8333, 1.0, 0.2466], ["N", 0.6667, 0.1667, 0.2466], ["N", 0.8333, 0.5, 0.2466], ["N", 0.0, 0.8333, 0.2466], ["N", 1.0, 0.3333, 0.2466], ["H", 0.3333, 1.0, 0.2694], ["H", 0.1667, 0.1667, 0.2694], ["H", 0.3333, 0.5, 0.2694], ["H", 0.5, 0.8333, 0.2694], ["H", 0.6667, 0.6667, 0.2694], ["H", 0.6667, 0.1667, 0.2694], ["H", 0.8333, 0.5, 0.2694], ["H", 0.0, 0.8333, 0.2694], ["H", 1.0, 0.3333, 0.2694], ["O", 0.34, 0.6693, 0.6702], ["O", 0.3084, 0.1477, 0.6681], ["O", 0.633, 0.2364, 0.8438], ["Zr", 0.6667, 0.6851, 0.7493], ["O", 0.8527, 0.2603, 0.9107], ["Zr", 0.9727, 0.6942, 0.8703], ["O", 0.1183, 0.454, 0.8445], ["O", 0.1543, 0.1498, 0.915], ["Mg", 0.315, 0.3272, 0.9357], ["O", 0.4196, 0.5596, 0.8409], ["O", 0.3232, 0.1572, 0.9586], ["O", 0.6926, 0.3404, 0.9618], ["Zr", 0.8122, 0.8209, 0.9292], ["O", 0.8292, 0.1555, 0.9601], ["Mg", 0.3268, 0.012, 0.6915], ["O", 0.8704, 0.7612, 0.7764], ["Mg", 0.7267, 0.441, 0.828], ["O", 0.4915, 0.9102, 0.8425], ["Zr", 0.1724, 0.2848, 0.7579], ["O", 0.1752, 0.946, 0.787], ["Zr", 0.8415, 0.997, 0.6974], ["N", 0.3275, 0.2339, 0.7803], ["O", 0.9132, 0.4999, 0.8463], ["O", 0.4948, 0.5039, 0.6677], ["O", 0.8316, 0.6682, 0.6656], ["O", 0.3388, 0.6846, 0.9588], ["O", 0.105, 0.6855, 0.7749], ["Zr", 0.3572, 0.4894, 0.6952], ["O", 0.7032, 0.535, 0.7274], ["O", 0.6649, 0.8249, 0.9582], ["O", 0.0235, 0.8584, 0.8999], ["O", 0.2546, 0.1936, 0.8617], ["O", 0.6145, 0.4953, 0.7807], ["Zr", 0.9607, 0.3853, 0.8761], ["Zr", 0.5661, 0.0784, 0.8133], ["Zr", 0.464, 0.2205, 0.8684], ["O", 0.1469, 0.7768, 0.8468], ["O", 0.8019, 0.348, 0.722], ["O", 0.3348, 0.0345, 0.8966], ["Mg", 0.4808, 0.7448, 0.8216], ["O", 0.0403, 0.1099, 0.7808], ["Zr", 0.0076, 0.3369, 0.6948], ["O", 0.8485, 0.459, 0.7913], ["O", 0.6661, 0.8031, 0.8475], ["O", 0.685, 0.3447, 0.6684], ["Zr", 0.0471, 0.8124, 0.7528], ["Zr", 0.3702, 0.0858, 0.7588], ["O", 0.3257, 0.7626, 0.9051], ["Zr", 0.8114, 0.8163, 0.8149], ["Zr", 0.9876, 0.1892, 0.9307], ["Zr", 0.8175, 0.5301, 0.6922], ["O", 0.8076, 0.6553, 0.9576], ["N", 0.9735, 0.9978, 0.8339], ["Zr", 0.4308, 0.4293, 0.8012], ["Mg", 0.2539, 0.8386, 0.8068], ["O", 0.6715, 0.8586, 0.6695], ["N", 0.1683, 0.3536, 0.6703], ["Zr", 0.6663, 0.1823, 0.9317], ["Zr", 0.1579, 0.6595, 0.9358], ["O", 0.5789, 0.221, 0.7794], ["Zr", 0.6573, 0.1755, 0.6956], ["Zr", 0.946, 0.1718, 0.812], ["O", 0.9785, 0.9739, 0.9567], ["Zr", 0.5927, 0.6071, 0.8705], ["Zr", 0.3129, 0.6601, 0.7544], ["Zr", 0.1687, 0.687, 0.694], ["N", 0.5964, 0.2969, 0.9065], ["O", 0.0335, 0.3555, 0.7855], ["O", 0.6011, 0.0067, 0.9025], ["O", 0.6084, 0.7622, 0.9027], ["O", 0.5405, 0.4149, 0.8431], ["O", 0.8129, 0.8462, 0.7266], ["O", 0.4993, 0.0069, 0.6699], ["O", 0.1137, 0.3557, 0.8973], ["O", 0.2062, 0.3017, 0.8202], ["Mg", 0.3374, 0.8857, 0.8708], ["O", 0.5232, 0.0002, 0.9575], ["O", 0.0091, 0.1825, 0.721], ["O", 0.9995, 0.671, 0.7177], ["O", 0.0304, 0.5073, 0.9607], ["O", 0.1726, 0.5112, 0.7235], ["O", 0.0179, 0.5807, 0.8998], ["O", 0.291, 0.6733, 0.8012], ["O", 0.6196, 0.7433, 0.7899], ["O", 0.3637, 0.0656, 0.8327], ["O", 0.7429, 0.0617, 0.8052], ["O", 0.7987, 0.6614, 0.8422], ["Zr", 0.5053, 0.8341, 0.6985], ["O", 0.7464, 0.625, 0.9012], ["Zr", 0.6524, 0.4662, 0.9344], ["Zr", 0.2556, 0.387, 0.863], ["N", 0.8369, 0.1807, 0.6727], ["O", 0.2915, 0.3163, 0.7208], ["O", 0.1969, 0.9848, 0.7289], ["O", 0.1531, 0.3106, 0.959], ["N", 0.4852, 0.6711, 0.7269], ["Zr", 0.055, 0.5257, 0.807], ["Mg", 0.0488, 0.0381, 0.8784], ["Mg", 0.1704, 0.171, 0.6894], ["O", 0.166, 0.828, 0.9567], ["O", 0.4204, 0.9543, 0.7815], ["O", 0.6661, 0.0095, 0.7167], ["O", 0.9939, 0.0181, 0.6696], ["N", 0.3279, 0.8068, 0.7224], ["N", 0.8701, 0.0021, 0.9027], ["Zr", 0.7125, 0.3948, 0.7591], ["O", 0.1925, 0.8381, 0.6674], ["O", 0.4235, 0.4476, 0.8949], ["Zr", 0.2015, 0.0065, 0.9296], ["O", 0.9963, 0.5076, 0.6707], ["Zr", 0.7277, 0.9852, 0.8727], ["Zr", 0.1932, 0.1013, 0.8163], ["Zr", 0.502, 0.8283, 0.9308], ["O", 0.494, 0.4625, 0.9574], ["O", 0.3292, 0.4834, 0.7718], ["O", 0.4882, 0.147, 0.7208], ["O", 0.8777, 0.1872, 0.8551]]}, "definitions": "The barrier for holes is the channel's valence edge less the insulator's, and that for electrons is the insulator's conduction edge less the channel's. By our own rule, the glass's valence edge passes over one filled level for every 20 anions, which in oxides usually puts it 0.2 to 0.7 eV under the highest, and with nitrogen can put it further. Its conduction edge passes over up to as many empty levels that are spread over fewer than ten atoms.", "run_times": ["r²SCAN and HSE06 on the channel's crystal (4 atoms): 11 s on 16 vCPUs (Intel Xeon).", "melt, quench and vibrations of the glass with PET-MAD, 6 runs (106 atoms): 839 to 1,718 s each on 4 vCPUs (AMD EPYC, Intel Xeon).", "r²SCAN relaxation of the glass in the DFT code, 6 runs (106 atoms): 170 to 974 s each on 16 vCPUs (AMD EPYC, Intel Xeon).", "levels of the glass in the DFT code, once with HSE06 and twice with dielectric-dependent PBE0, 6 runs (106 atoms): 231 to 317 s each on 16 vCPUs (AMD EPYC).", "melt and quench of the insulator on the channel with PET-MAD, 10 runs (285 atoms): 745 to 1,762 s each on 16 vCPUs (AMD EPYC, Intel Xeon).", "r²SCAN relaxation of the stack in the DFT code, 10 runs (375 atoms): 302 to 993 s each on 16 vCPUs (AMD EPYC, Intel Xeon)."]}